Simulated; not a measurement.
{"formula": "La2IrZn16", "space_group": "R3m", "property": "orbital make-up of the electronic states", "method": {"name": "r²SCAN, with Löwdin's projections of the states", "program": "our DFT code", "known_error": "In our tests on 61 crystals, our DFT code and VASP agreed within 0.05 eV on a centre and 1 point on a share nine times in ten, but another choice of orbitals often changes a share by 10 to 60% of itself, and typically moves a centre by 0.1 eV, or by 0.3 for an early metal's d and 0.7 for a metal's p."}, "notes": ["Our DFT code projects the states on free atoms' orbitals, made orthogonal by Löwdin's method, and our own script averages over energy, so counts and shares are approximate.", "A shell's centre is the mean energy of the middle 80% of its filled states, over all its element's atoms, and its marks are the means around their 10% and 90% points. Its count includes its share of the bonds, so a formally empty shell has one too.", "In our tests against measurement (in arXiv:1505.05245 and arXiv:2007.11150), r²SCAN put the d states of Zn and Cd 1.6 to 3.2 eV too high.", "Energies are from the Fermi level, and states are counted down to −12 eV, or −17 for La 5d and Zn 3d. A shell may have gaps between its marks, so its centre is a mean and needn't be a level. Weight in a distant band can pull a mark far out, and the centre too.", "Densities of states are of both spins, and are converged to about 5%, except beside narrow peaks and in dips. Those at the Fermi level are averaged over about 0.1 eV, so beside a steep edge they take in its tail.", "The d shell of La is wide enough to take in part of the neighbours' states, so its weight in the filled states and at the Fermi level can be too high.", "The f shell of La is empty in the free atom, so its count is mixed in from other states, and its weight in the filled states and at the Fermi level depends much on the projection.", "These states are calculated without spin–orbit coupling, which would split Ir 5d."], "caution": "Some of these results are doubtful; see the notes after them.", "values": {"filled_shells": {"La 5d": {"electrons_per_atom": 3.2, "centre_eV": -2.07, "lower_mark_eV": -6.5, "upper_mark_eV": -0.3}, "La 4f": {"electrons_per_atom": 0.2, "centre_eV": -1.59, "lower_mark_eV": -5.8, "upper_mark_eV": -0.2}, "Ir 5d": {"electrons_per_atom": 8.5, "centre_eV": -2.41, "lower_mark_eV": -5.1, "upper_mark_eV": -1.0}, "Zn 3d": {"electrons_per_atom": 10.0, "centre_eV": -7.58, "lower_mark_eV": -8.3, "upper_mark_eV": -7.0}}, "states_at_the_fermi_level_per_eV_per_atom": 0.42, "mean_states_per_eV_per_atom_in_ranges_from_the_fermi_level": {"−1.5 to 0 eV": 0.4, "−0.3 to 0 eV": 0.39, "0 to 0.3 eV": 0.33, "0 to 1.5 eV": 0.26}, "shares_at_the_fermi_level_percent": {"La 5d": 27, "Ir 5d": 7, "La 4f": 3, "Zn 3d": 2, "the rest": 60}, "states_at_the_fermi_level_per_eV_per_atom_of_its_element": {"La 5d": 1.08, "La 4f": 0.13, "Ir 5d": 0.56, "Zn 3d": 0.01}}, "structure": {"cell": {"a": 9.005, "c": 13.174}, "sites": [["La", "3a", 0, 0, 0], ["La", "3a", 0, 0, 0.3263], ["Ir", "3a", 0, 0, 0.5583], ["Zn", "3a", 0, 0, 0.7577], ["Zn", "9b", 0.1638, 0.8362, 0.4911], ["Zn", "9b", 0.1668, 0.8332, 0.1481], ["Zn", "9b", 0.1692, 0.8308, 0.8392], ["Zn", "18c", 0, 0.2821, 0.6572]], "relaxed_in": "r²SCAN", "starting_structure": "a calculated one from the Alexandria database"}, "ground_state": {"method": "r²SCAN", "program": "our DFT code", "energy_above_hull_meV_per_atom": 10, "magnetic_order": "none"}, "notes_on_the_results": {"notes": ["Within 1.5 eV of the Fermi level the density of states, per eV and atom and averaged over about 0.1 eV, is highest (0.51) at −1.10 eV. Within 1.5 eV of the Fermi level it is lowest (0.19) at +0.50 eV.", "The rest of the states lies in shells that aren't named, such as most elements' outer s, or in no orbital, as between the atoms. At the Fermi level it is so large that the named shells are a poor description. Most metals' empty p shells aren't projected on, so their neighbours' counts and shares take in part of that weight."]}, "run_times": {"this_property": ["Our DFT code, r²SCAN single point with density of states (19 atoms, 6×6×6 k-mesh, 10×10×10 k-mesh for the density of states): 87 s on 16 vCPUs (AMD EPYC)."]}}